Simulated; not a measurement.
{"formula": "BaCdBi2", "space_group": "I4/mmm", "property": "plasma frequency and Fermi velocity", "method": {"name": "r²SCAN+rVV10", "program": "The DFT code and BoltzTraP2 26.3.1", "known_error": "In our tests on 28 metals, its plasma frequencies missed the measured ones by 13% in the median and were mostly too high, most of all in the magnets Fe and FeSn, at 1.7 and 2.6 times the measured."}, "caution": "Some of these results are doubtful; see the notes after them.", "structure": {"cell": {"a": 4.692, "c": 24.3}, "sites": [["Ba", "4e", 0, 0, 0.115], ["Cd", "4d", 0, 0.5, 0.25], ["Bi", "4c", 0, 0.5, 0], ["Bi", "4e", 0, 0, 0.3282]], "relaxed_in": "r²SCAN+rVV10", "starting_structure": "a calculated one from the Materials Project"}, "values": {"plasma_frequency_eV": null, "rms_fermi_velocity_1e5_m_per_s": null, "resistivity_times_mean_free_path_1e-16_ohm_m2": null}, "ground_state": {"method": "r²SCAN+rVV10", "program": "dft", "energy_above_hull_meV_per_atom": 0, "magnetic_order": "none"}, "notes_on_the_results": {"notes": ["The sums over the Fermi surface are at 300 K, without spin–orbit coupling. The plasma frequency is Drude's, unscreened. All electrons are taken to have one mean free path λ, which isn't calculated. Correlations that make electrons heavier are left out. The figures below failed a check, so they are only a guide, and aren't given as values.", "The plasma frequency is 3.98 eV in the ab plane and 0.65 along c, with a root mean square of 3.27. The root-mean-square velocity is 8.22 × 10⁵ m/s. On their own k-mesh, these sums have 0.20 states per eV and atom at the Fermi level.", "The resistivity times λ is 37.9 × 10⁻¹⁶ Ω m² in the ab plane and 260 along c, with a harmonic mean of 53.0.", "These figures aren't settled: between the two densest k-meshes that were used, the lowest, the middle and the highest plasma frequency differ by 0.12, 0.54 and 0.54 eV, and their root mean square by 14%.", "A check of the slopes at some points suggests that the interpolation makes the plasma frequency about 6% too low.", "The remaining notes are on the crystal's structure and ground state.", "The ground state's bands, in r²SCAN+rVV10, touch or overlap only slightly, and that functional can close a real gap.", "Spin–orbit coupling takes the ground state's density of states at the Fermi level from 0.16 to 0.12 per eV per atom."]}, "run_times": {"this_property": ["r²SCAN+rVV10 single point with band energies (8 atoms, 243 k-points, bands at 40 k-points): 25 s on 4 vCPUs (AMD EPYC).", "r²SCAN+rVV10 single point with band energies, 17 runs (8 atoms, 243 k-points): from 11 s (bands at 87 k-points) to 85 s (bands at 2,352 k-points) on 16 vCPUs (AMD EPYC), summing to 11 min.", "BoltzTraP2, band interpolation and Boltzmann transport, 5 runs (8 atoms, 5 bands): from 6 s (40 irreducible k-points) to 20 s (1,380 irreducible k-points) on 4 vCPUs (AMD EPYC), summing to 55 s.", "BoltzTraP2, band interpolation and Boltzmann transport, 2 runs (8 atoms, 5 bands): 66 s (3,675 irreducible k-points) and 19 min (11,760 irreducible k-points) on 32 vCPUs.", "Together these used 14 vCPU-hours."]}}